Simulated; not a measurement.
{"defect": "Si in place of Zr", "place": "3.2 Å from the electrode's outer plane at interface 2, in the orthorhombic Hf₀.₅Zr₀.₅O₂", "stack": "orthorhombic Hf₀.₅Zr₀.₅O₂ between TiN(111) electrodes with 5.6 more O per nm²", "series": ["Si in place of the oxide's cation, in a stack of orthorhombic Hf₀.₅Zr₀.₅O₂ between TiN(111) electrodes with 5.6 more O per nm², by its depth", "Impurities in place of the oxide's cation at interface 2, in a stack of orthorhombic Hf₀.₅Zr₀.₅O₂ between TiN(111) electrodes with 5.6 more O per nm², by the element", "Si in place of the oxide's cation at the interface, for orthorhombic Hf₀.₅Zr₀.₅O₂ between electrodes, by the electrode"], "model": "The clean cell has 374 atoms and an area of 160 Å², with sides of 15.2 and 10.5 Å. It repeats the electrode and the oxide with no vacuum, so it's a shorted capacitor with two interfaces, whose outer planes of metal are 18.1 Å apart. The electrode is 7 atomic planes of rock-salt TiN(111), ending in Ti. It's strained by +1.6% and +1.3% in the plane, to fit the oxide, which has r²SCAN's lattice. The oxide has 9 O atoms beyond its formula for each interface. Its interior is polarised across the layers, from interface 2 towards interface 1, and its planes of Hf and Zr alternate. From interface 1 to 2, its planes of 12 cations have 20, 24, 25, 24, 24, 24 and 21 O atoms before, between and after them. The oxide's first layer at interface 1 is polarised the other way, which makes a head-to-head wall about 5 Å in, with an extra O atom. The learned potential PET-MAD annealed its faces from 2200 K, with springs that kept the electrode whole and the layers from mixing. r²SCAN took the lowest of 3 such stacks, tried 14 local disturbances on it (none of the last round lowered it by over 0.06 eV), and relaxed its atoms and period. It is one model, and a real interface has many structures. The Zr atoms at the head-to-head wall can trap electrons, which then count in the charge state of a defect beside them.", "method": "Plane-wave PAW DFT, with waves that fade out about a cutoff of 510 eV and end at 561, a shifted 2×2×1 k-mesh and 0.2 eV of Gaussian smearing, extrapolated to none. The meta-GGA r²SCAN relaxed all the atoms. The screened hybrid HSE06, the meta-GGA LAK and the GGA PBEsol are single points on its structures. Each functional's last run had a search for lower electronic states, and a free spin unless a note says otherwise. A hybrid gives the oxide the widest gap of these, and is the least suited to the metal. The learned potential PET-MAD relaxed 15 starts at this site. r²SCAN relaxed 3 of the resulting forms. Before r²SCAN's lowest form was chosen, another learned potential relaxed 64 distortions of the best so far, which gave no new form to try. The lattice is the clean stack's. Every formation energy includes r²SCAN's step to a 4×4×1 mesh, which is +0.00 eV. The oxide's band edges are its bulk's in the same functional, lined up by the potential at its inner atoms. The cell is neutral, so any charge on the defect comes from the electrodes, whose Fermi level sets it. Every value is for this cell's 6.3 × 10¹³ defects per cm², with no correction to a lone defect. Inside the oxide that density favours smaller charges, lowers a positive defect's levels and raises a negative one's. No value has vibrations or temperature.", "known_errors": "Against 10 measured barriers for electrons, in stacks with stoichiometric interfaces, HSE06 was 1.34 eV off on average (42% of their size), mostly too low. That failed our check, as it did no better between like cases than predicting no change. Against 8 measured barriers for electrons, in stacks with oxidised interfaces, HSE06 was 0.80 eV off on average (25% of their size), mostly too low. That failed our check, as it did no better between like cases than predicting no change. A defect's shift of the barrier had the measured sign in 9 of 9 cases in HSE06, as a median over sites, though 7 of those medians were under 0.1 eV. No formation energy or size of a shift was checked. Where this model's barriers differ from a real gate's, a defect inside the oxide can take another charge there, and its energy differs by about its charge times that. In r²SCAN, doubling the cell's area (at one k-point) lowered the formation energies of charged defects inside the oxide by 0.07 to 0.21 eV in HfO₂ (four cases, averaging 3.5% of their mean size) and by 0.4 to 0.5 eV in SiO₂ (three, 23%). It moved two in amorphous Al₂O₃ by −0.1 and +0.7 eV, the second of which had rebuilt the small cell's glass, and two at an interface by up to 0.06 eV. A harder search, from other random starts, agreed within 0.02 eV in 22 of 23 sampled cases, and lowered one O vacancy in a glass by 1.4 eV (23%). Both used only PET-MAD. Further starts from another learned potential lowered 5 of 50 cases by over 0.1 eV, by a median of 0.4 eV (19%) and up to 4.8, and the method says whether this case had those. No search annealed, so a lower form can still be missed, above all in a glass.", "notes": ["In LAK, r²SCAN and PBEsol the oxide's inner atoms hold a little charge at the Fermi level, in the tails of the electrode's states or in states of their own.", "The clean oxide has filled states of its own in its gap, 1.1 eV under the Fermi level in r²SCAN.", "With a free spin HSE06 makes a false magnet of this electrode (0.19 μB on its average atom), so its values here have no spin."], "conventions": "A formation energy exchanges atoms with Si and hcp Zr. A solid element has its r²SCAN structure and no spin, and a hybrid's energy for a metal is a doubtful zero. Edges and peaks count from the Fermi level, and the near atoms' places from the defect, with z rising through the oxide from interface 1 to 2. The barrier runs from the Fermi level to the oxide's conduction edge. The bands' shift fades towards a far electrode because the two are shorted. The barrier's shift follows that of the bands back to the nearer interface, and a positive one raises the electrode's effective work function. A peak is one in the density of Kohn–Sham states on the oxide's atoms near the defect, between −5 and +2.8 eV, and isn't a charge transition level. An orbital of both spins that lay wholly on those atoms would count as two states.", "the_site_in_the_clean_stack_in_r²SCAN": [{"atom": "Zr342", "bonds_angstrom": ["O 1.99", "O 2.03", "O 2.07", "O 2.14", "O 2.26", "O 2.35"], "bader_charge": 2.63}], "formation_energy_eV": {"HSE06": 2.37, "LAK": 2.55, "r²SCAN": 2.52, "PBEsol": 2.34}, "electron_barrier_of_the_clean_interface_eV": {"HSE06": 0.96, "LAK": 0.74, "r²SCAN": 0.75, "PBEsol": 0.64}, "shift_of_that_barrier_eV": {"HSE06": -0.01, "LAK": -0.01, "r²SCAN": -0.01, "PBEsol": -0.01}, "agreement_of_the_functionals": {"formation_energy": "the same sign in all, with a spread of 0.21 eV, or 9% of its mean size", "shift_of_the_barrier": "within 0.02 eV of zero in all, with a spread of 0.00 eV"}, "relaxed_structure": {"r²SCAN": {"bonds_angstrom": {"Si375": {"O368": 1.62, "O330": 1.64, "O329": 1.65, "O316": 1.66}}, "broken_bonds_angstrom": {"O316–Zr339": 2.86}, "largest_move_of_a_host_atom_angstrom": {"within 5 Å": 0.48, "beyond": 0.17}, "near_atoms_angstrom": {"Si375": [0.0, 0.0, 0.0], "O368": [-0.06, 0.21, 1.61], "O330": [0.96, -1.22, -0.54], "O329": [0.78, 1.31, -0.63], "O316": [-1.42, 0.27, -0.82], "Hf306": [-0.39, 1.9, -2.3], "O319": [-1.67, -2.35, -1.07], "O294": [0.63, 0.16, -3.08], "O355": [-1.51, -2.19, 1.88], "Hf307": [2.25, -0.71, -2.25], "O348": [1.66, -2.1, 1.96], "Ti15": [0.06, -1.28, 3.06], "Zr343": [2.38, 2.32, 0.31], "O372": [0.99, 2.75, 1.77], "O309": [3.29, 0.6, -0.98], "O320": [-1.52, 3.01, -0.93], "O351": [-2.91, 0.72, 1.88]}}}, "electrons": {"HSE06": {"oxide_edges_nearest_the_defect_in_the_clean_stack_eV": {"valence": -4.66, "conduction": 0.91}, "those_edges_as_the_layer_of_defects_shifts_them_eV": {"valence": -4.64, "conduction": 0.93}, "peaks_that_it_adds_in_that_gap": "none found", "bader_electrons_gained_by_the_electrode": 0.01, "bader_charges": {"Si375": 3.29, "O368": -1.59, "O330": -1.56, "O329": -1.54, "O316": -1.56}, "their_changes_from_the_clean_stack": {"O368": -0.21, "O330": -0.21, "O329": -0.18, "O316": -0.18}, "shift_of_the_oxide's_bands_eV_by_distance_from_that_interface": {"4 Å": 0.0, "7 Å": 0.0, "10 Å": 0.0, "12 Å": 0.0, "15 Å": 0.0}}, "LAK": {"oxide_edges_nearest_the_defect_in_the_clean_stack_eV": {"valence": -3.88, "conduction": 0.69}, "those_edges_as_the_layer_of_defects_shifts_them_eV": {"valence": -3.86, "conduction": 0.71}, "peaks_that_it_adds_in_that_gap": "none found", "bader_electrons_gained_by_the_electrode": 0.02, "bader_charges": {"Si375": 3.34, "O368": -1.6, "O330": -1.57, "O329": -1.55, "O316": -1.57}, "their_changes_from_the_clean_stack": {"O368": -0.22, "O330": -0.23, "O329": -0.19, "O316": -0.19}, "spin_on_the_near_atoms_muB": 0.0, "shift_of_the_oxide's_bands_eV_by_distance_from_that_interface": {"4 Å": 0.01, "7 Å": -0.01, "10 Å": 0.0, "12 Å": 0.0, "15 Å": 0.0}}, "r²SCAN": {"oxide_edges_nearest_the_defect_in_the_clean_stack_eV": {"valence": -3.76, "conduction": 0.7}, "those_edges_as_the_layer_of_defects_shifts_them_eV": {"valence": -3.74, "conduction": 0.72}, "peaks_that_it_adds_in_that_gap": "none found", "bader_electrons_gained_by_the_electrode": 0.02, "bader_charges": {"Si375": 3.31, "O368": -1.58, "O330": -1.55, "O329": -1.53, "O316": -1.55}, "their_changes_from_the_clean_stack": {"O368": -0.22, "O330": -0.23, "O329": -0.19, "O316": -0.19}, "spin_on_the_near_atoms_muB": 0.0, "shift_of_the_oxide's_bands_eV_by_distance_from_that_interface": {"4 Å": 0.0, "7 Å": -0.01, "10 Å": 0.0, "12 Å": 0.0, "15 Å": 0.0}}, "PBEsol": {"oxide_edges_nearest_the_defect_in_the_clean_stack_eV": {"valence": -3.28, "conduction": 0.59}, "those_edges_as_the_layer_of_defects_shifts_them_eV": {"valence": -3.26, "conduction": 0.61}, "peaks_that_it_adds_in_that_gap": "none found", "bader_electrons_gained_by_the_electrode": 0.02, "bader_charges": {"Si375": 3.21, "O368": -1.53, "O330": -1.5, "O329": -1.48, "O316": -1.5}, "their_changes_from_the_clean_stack": {"O368": -0.23, "O330": -0.23, "O329": -0.2, "O316": -0.19}, "spin_on_the_near_atoms_muB": 0.0, "shift_of_the_oxide's_bands_eV_by_distance_from_that_interface": {"4 Å": 0.01, "7 Å": 0.0, "10 Å": 0.0, "12 Å": 0.0, "15 Å": 0.0}}}, "run_times": ["search of the defect's forms with the learned potential PET-MAD (374 atoms): 355 s on 16 vCPUs (AMD EPYC).", "relaxation with r²SCAN, 4 runs (374 atoms): 123 to 980 s each on 32 vCPUs (AMD EPYC, AMD EPYC 9755).", "single point with r²SCAN, 4 runs (374 atoms): 703 to 2,345 s each on 32 vCPUs (AMD EPYC, AMD EPYC 9755).", "relaxations with a learned potential, and not DFT (374 atoms): 14 s on one shared H100.", "single point with HSE06, 2 runs (374 atoms): 148 to 2,319 s each on one H200.", "run in the DFT code that needed a larger machine (374 atoms): 3,477 s on 60 vCPUs (Intel Xeon).", "single point with HSE06 (374 atoms): 143 s on one H100.", "single point with LAK, 2 runs (374 atoms): 1,137 to 4,484 s each on 32 vCPUs (AMD EPYC, Intel Xeon).", "single point with PBEsol, 2 runs (374 atoms): 508 to 1,603 s each on 32 vCPUs (AMD EPYC, AMD EPYC 9755)."]}